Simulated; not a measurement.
{"formula": "Zn2SnSiP4", "space_group": "I-4", "property": "Seebeck coefficient against doping and temperature", "of": {"carriers": "electrons"}, "method": {"name": "Boltzmann equation at a constant relaxation time, on r²SCAN's bands with spin–orbit coupling", "program": "The DFT code and BoltzTraP2 26.3.1"}, "notes": ["BoltzTraP2 interpolated the bands from 401 k-points that symmetry leaves distinct, and misses further points near the edges by about 1 meV.", "Each mass is that of one parabolic band with as many electrons and the same conductivity or Seebeck coefficient.", "The values without an axis are for grains of all orientations side by side.", "While one sign of carrier conducts, the coefficient depends on how the relaxation time changes with energy, and not on its length. The second set of values has scattering in proportion to the density of states, which in doped crystals missed measurements by more, nearly always falling short, and sometimes had the wrong sign.", "Doping only moves the Fermi level in the static crystal's bands, which is crude at 10²¹ per cm³. Phonon drag and polarons are left out, and whether the crystal can be so doped or so heated isn't calculated.", "The remaining notes are on the crystal's structure and ground state.", "The gap in r²SCAN is typically 20 to 30% too narrow, by our tests."], "caution": "Some of these results are doubtful; see the notes after them.", "values": {"net_doping_per_cm3": [1e+18, 1e+19, 1e+20, 1e+21], "seebeck_coefficient_microvolt_per_K": {"300 K": [-392, -205, -82, -54], "600 K": [-523, -331, -182, -100], "900 K": [-632, -437, -264, -137]}, "seebeck_coefficient_with_scattering_by_density_of_states_microvolt_per_K": {"300 K": [-327, -144, -25, -28], "600 K": [-425, -232, -73, -43], "900 K": [-497, -301, -128, -56]}, "seebeck_coefficient_by_axis_microvolt_per_K": {"a": {"300 K": [-394, -207, -86, -55], "600 K": [-533, -341, -195, -102], "900 K": [-646, -450, -277, -139]}, "c": {"300 K": [-389, -202, -77, -53], "600 K": [-509, -316, -162, -96], "900 K": [-608, -413, -241, -131]}}, "conductivity_over_relaxation_time_1e18_per_ohm_m_s": {"300 K": [0.057, 0.55, 4.4, 42], "600 K": [0.048, 0.47, 4.3, 42], "900 K": [0.044, 0.44, 4.2, 41]}, "conductivity_over_relaxation_time_by_axis_1e18_per_ohm_m_s": {"a": {"300 K": [0.05, 0.48, 3.9, 45], "600 K": [0.044, 0.43, 4.0, 44], "900 K": [0.042, 0.42, 4.2, 43]}, "c": {"300 K": [0.072, 0.68, 5.3, 36], "600 K": [0.057, 0.56, 4.8, 36], "900 K": [0.048, 0.47, 4.3, 36]}}, "undoped_seebeck_coefficient_microvolt_per_K": {"900 K": 106}, "undoped_seebeck_coefficient_with_scattering_by_density_of_states_microvolt_per_K": {"900 K": -429}, "undoped_seebeck_coefficient_by_axis_microvolt_per_K": {"a": {"900 K": 108}, "c": {"900 K": 102}}, "undoped_conductivity_over_relaxation_time_1e18_per_ohm_m_s": {"900 K": 0.00094}, "undoped_conductivity_over_relaxation_time_by_axis_1e18_per_ohm_m_s": {"a": {"900 K": 0.00091}, "c": {"900 K": 0.001}}, "undoped_carriers_of_each_sign_per_cm3": {"900 K": 1e+16}, "fermi_level_above_the_conduction_band_bottom_eV": {"300 K": [-0.05, 0.02, 0.14, 0.37], "600 K": [-0.17, -0.05, 0.11, 0.36], "900 K": [-0.32, -0.14, 0.06, 0.33]}, "conductivity_mass_in_electron_masses": {"300 K": [0.49, 0.51, 0.64, 0.67], "600 K": [0.58, 0.59, 0.66, 0.68], "900 K": [0.64, 0.64, 0.67, 0.69]}, "seebeck_mass_in_electron_masses": {"300 K": [0.45, 0.46, 0.62, 1.8], "600 K": [0.63, 0.65, 0.89, 1.8], "900 K": [0.98, 1.0, 1.2, 1.8]}, "highest_power_factor_over_relaxation_time_1e10_W_per_m_K2_s": {"300 K": 13, "600 K": 42, "900 K": 76}, "doping_at_that_power_factor_per_cm3": {"300 K": 8e+20, "600 K": 1e+21, "900 K": 1e+21}, "seebeck_coefficient_at_that_power_factor_microvolt_per_K": {"300 K": -60, "600 K": -100, "900 K": -137}, "with_a_coefficient_of_at_least_100_microvolt_per_K": {"highest_power_factor_over_relaxation_time_1e10_W_per_m_K2_s": {"300 K": 2.7}, "doping_at_that_power_factor_per_cm3": {"300 K": 6e+19}, "seebeck_coefficient_at_that_power_factor_microvolt_per_K": {"300 K": -101}}, "gap_of_these_bands_eV": 1.45}, "structure": {"cell": {"a": 5.512, "c": 10.9}, "sites": [["Zn", "2a", 0, 0, 0], ["Zn", "2c", 0, 0.5, 0.25], ["Sn", "2b", 0, 0, 0.5], ["Si", "2d", 0, 0.5, 0.75], ["P", "8g", 0.2284, 0.2482, 0.8667]], "relaxed_in": "r²SCAN", "starting_structure": "a calculated one from the Open Quantum Materials Database"}, "ground_state": {"method": "r²SCAN", "program": "dft", "energy_above_hull_meV_per_atom": 9, "magnetic_order": "none"}, "notes_on_the_results": {"notes": ["The bands have a gap of 1.45 eV, against a gap of 1.47 eV without spin–orbit coupling.", "Within 0.3 eV of their bottom, the conduction bands have minima at the zone-boundary point k = (0, 0, 1) (one valley), at a point near k = (0, 0, 0.25) (2 valleys, 0.21 eV higher), at the zone-boundary point k = (0.5, 0.5, 0) (2 valleys, 0.26 eV higher), at a point near k = (0.03, 0.08, 1) (one valley, with one spin, 0.28 eV higher) and further off at other points. Here k is in the reciprocal axes of the conventional cell. Valleys with a barrier of under 15 meV between them count as one. Where the coupling parts the spins, a valley that is named for a point may lie beside it.", "The undoped values hang on the gap, and the coefficient above all on the assumption that electrons and holes have the same relaxation time. At 900 K the two sets disagree even in its sign, so the bands alone don't settle it. At 900 K they hold only for a perfect crystal, since a real one's defects can outnumber so few carriers. At 300 and 600 K the gap is too wide for the sums to give them.", "The highest power factor is sought among the dopings of 10¹⁷ to 10²¹ per cm³ that give the coefficient the carriers' own sign, and leave the Fermi level within 0.5 eV of the gap. At 600 and 900 K it is still rising at one of those limits. At 300 K its coefficient is under 100 μV/K in size, so the carriers' own conduction of heat would leave a poor thermoelectric."], "on_the_method": {"known_error": "In our only tests with gaps over 1 eV in r²SCAN, on three oxides and TiCoSb, whose gaps reach 2.2 eV, it fell short of all 14 measured coefficients, typically by a third."}}, "run_times": {"this_property": ["r²SCAN+SOC single point with band energies, 4 runs (8 atoms, 4×4×4 k-mesh): from 13 s (bands at 34 k-points) to 35 s (bands at 204 k-points) on 16 vCPUs (AMD EPYC), summing to 92 s.", "BoltzTraP2, band interpolation and Boltzmann transport (8 atoms, 16 bands, 401 irreducible k-points): 17 s on 4 vCPUs (Intel Xeon).", "BoltzTraP2, band interpolation and search for valleys (8 atoms, 16 bands, 401 irreducible k-points): 17 s on 4 vCPUs (Intel Xeon).", "Together these used 27 vCPU-minutes."]}}